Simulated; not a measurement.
{"what": "One Xe atom of 14.3 eV hits bare Pt(111), at 45° from the normal, as an ion from a plasma would", "aimed_at": "point 5 of an evenly scattered sequence, travelling at 269° from the x axis", "series": "Other records change one of the energy, the projectile, the angle, the aim and the surface.", "method": "Born–Oppenheimer dynamics on r²SCAN forces from plane-wave PAW DFT in VASP, at a cutoff of 400 eV, with the PAW files Pt and Xe_GW, the Γ point, Gaussian smearing of 0.2 eV and no dipole correction. Our script moved the atoms by velocity Verlet, with a varying time step. The slab was relaxed in r²SCAN, to forces of 0.02 eV/Å, and starts at rest, with no thermal or zero-point motion. The Xe arrives as a neutral atom with 14.3 eV far from the surface, and stands for an ion that has been neutralised on its way in. The atoms at the slab's back are on weak springs, with friction and a mass of at least 16 daltons, so that they take up the shock as a deep solid would. Atoms over 5.5 Å to the side of the first contact have a weaker friction, which takes up what would have spread sideways, unless the projectile has touched them or they're off their sites. Spin-polarised states are tried as atoms come loose, but only for H and for those with two or more unpaired electrons when free, and not always for fast ones, which can be taken out from 1 Å beyond a bond's length. If a trial's state is lower, and the atom or group that gains the moment is loose, that gets the difference back as motion, having been pulled back by too high a state. Otherwise the difference is lost. Whatever comes clear of the slab is taken out of the cell, and its energy is corrected for the rest of its way by calculating it and the slab apart. The run ends 60 fs after the last atom had 1 eV or was on its way out, or at a limit of time or steps. It goes on for up to 510 fs after the hardest collision while a halogen, or a projectile heavier than He, is driven in and most of the energy is potential, since it may then rebound. If a bond has changed, an atom other than H is over 2 Å from its place, or the slab has gained or lost an atom, it's then relaxed with its back held, which is a sudden quench.", "surface": "The slab was cut from the bulk crystal, with 5 atomic layers. The lowest 2 are held at the bulk's places. For this impact it was repeated sideways, to 2.33 times the area. The cell is Pt₁₄₀, over 187 Å², and 9.0 Å thick. Here only 28 atoms count as its back, and the rest are free.", "known_errors": "This is one trajectory, and no yield or mean. The first collision changes smoothly with the aim and the energy, but what leaves and what damage stays can change wholly with a shift of a few tenths of an Å, as a real surface's vibrations would bring. The surface is undamaged, where one under a plasma is soon disordered. The electrons stay in their ground state, so an ion's neutralisation energy and any heating of the electrons are left out. The usual cells' sizes and frictions were tested with the learned potential NEP89 and a ZBL repulsion, on 780 impacts of Ar at 25 to 75 eV on 13 surfaces, against cells of about 800 to 1,500 atoms, which for the amorphous ones were wider but no deeper. The projectile's fate was the same in 97%, and the energy that it kept differed by a mean 0.4% of the impact's. Where either cell lost an atom off its top, both lost as many in about 70%. The counts of broken bonds differed by 28% of their mean. In r²SCAN this method passed our check against measured scattering and trapping of noble gases on Pt and W, which doesn't test damage or sputtering. For Xe of 4 to 14 eV on Pt(111), the 89 of 96 trajectories that left at the measured angles lost a mean 47% of their energy, against 53% measured at 800 K (Rettner, Barker and Bethune, Phys. Rev. Lett. 67, 2183 (1991), read off a later replot). Their mean error was 11% of the loss, and 34% of its larger changes, of which 94% had the right sign. That met the mark that we had set beforehand. Of He atoms of 8, 15 and 25 eV on W(100), in a narrower cell of 64 atoms with the c(2×2) reconstruction, 0 of 32, 4 of 32, 9 of 32 weren't reflected, which a thin slab and a short run overstate, against 1%, 6%, 20% measured (van Gorkum and Kornelsen, Radiat. Eff. 52, 25 (1980)). That met the mark that we had set beforehand.", "depths": "Depths count down from the host's top, which is the highest atom of its own elements in the slab at rest, outside any loose molecule, and are negative above that. Bonds are judged by distance.", "first_atoms_near_the_line_of_flight_in_r²SCAN": [{"atom": "Pt", "depth_Å": 0.0, "off_the_line_by_Å": 1.53, "bonded_to": "9 Pt", "its_shortest_bond_Å": 2.77, "Bader_charge_e": -0.05}, {"atom": "Pt", "depth_Å": 0.0, "off_the_line_by_Å": 1.54, "bonded_to": "9 Pt", "its_shortest_bond_Å": 2.77, "Bader_charge_e": -0.05}, {"atom": "Pt", "depth_Å": 0.0, "off_the_line_by_Å": 1.14, "bonded_to": "9 Pt", "its_shortest_bond_Å": 2.77, "Bader_charge_e": -0.05}, {"atom": "Pt", "depth_Å": 2.33, "off_the_line_by_Å": 1.93, "bonded_to": "12 Pt", "its_shortest_bond_Å": 2.77, "Bader_charge_e": 0.04}], "outcome_in_r²SCAN": "The Xe is reflected, and keeps 8.48 eV (59.3% of its energy). Nothing else leaves within 335 fs. No bond is left broken or new.", "the_trajectory_in_r²SCAN": {"fs": 335, "steps": 92, "the_projectile's_greatest_depth_Å": -1.66, "its_closest_approaches_Å": {"Pt": 2.07}, "what_came_clear": [{"what": "Xe", "through": "the top", "clear_after_fs": 276, "kinetic_energy_far_away_eV": 8.48, "degrees_from_the_normal": 57, "turned_by_degrees": 79, "cost_of_the_rest_of_its_way_when_taken_out_eV": 0.04}], "greatest_kinetic_energy_of_one_of_the_slab's_atoms_eV": {"Pt": {"in_the_trajectory": 2.77, "from_a_head-on_collision_of_two_free_atoms": 13.75}}, "where_the_energy_is_at_the_end_eV": {"the_motion_of_all_that_left": 8.48, "the_motion_of_all_that_stayed": 2.53, "potential_energy": 1.67, "taken_up_by_friction": 1.62, "lost_by_the_total's_error": -0.01}, "some_steps": {"columns": ["fs", "the projectile's depth, Å", "its kinetic energy, eV", "its nearest atom, Å", "the slab's kinetic energy, eV", "the potential energy, eV"], "rows": [[1.3, -4.37, 14.36, "Pt 4.45", 0.0, -0.06], [16.5, -3.87, 14.4, "Pt 4.02", 0.0, -0.1], [30.6, -3.41, 14.42, "Pt 3.69", 0.0, -0.11], [44.8, -2.95, 14.32, "Pt 3.29", 0.0, -0.01], [59.0, -2.49, 13.92, "Pt 2.73", 0.01, 0.38], [73.6, -2.05, 12.17, "Pt 2.25", 0.07, 2.05], [86.7, -1.77, 8.76, "Pt 2.07", 1.0, 4.57], [90.3, -1.72, 8.28, "Pt 2.09", 1.57, 4.46], [128.8, -1.83, 7.59, "Pt 2.39", 2.8, 3.91], [184.9, -2.82, 8.58, "Pt 3.19", 2.13, 3.46], [239.8, -3.9, 8.57, "Pt 4.06", 1.66, 3.6], [276.5, -4.62, 8.52, "Pt 4.77", 2.0, 2.78], [317.2, null, null, null, 2.41, 2.02]]}}, "the_hardest_collision": {"about": "The step with the greatest force on the projectile, before anything had left. Its potential energy counts from the slab at rest and the projectile far away, and is a single point in each method on r²SCAN's structures. ", "fs": 86.7, "depth_Å": -1.77, "nearest_atom": "Pt", "distance_Å": 2.07, "r²SCAN_force_eV_per_Å": 17.2, "the_projectile's_kinetic_energy_eV": 8.76, "potential_energy_eV": {"r²SCAN": 4.57, "r²SCAN+rVV10": 4.23, "PBEsol": 3.93, "RPBE": 5.45}, "the_methods'_spread": "1.52 eV, which is 11% of the impact's energy"}, "starting_structure": {"about": "36 atoms at and beneath the first contact, relaxed in r²SCAN. All places are in Cartesian Å, with x and y from the aim, and z from the host's top. The line of flight crosses x = y = 0 at z = 2.00.", "cell": [[14.422, 2.776, 0.0], [-9.615, 11.102, 0.0], [0.0, 0.0, 23.0]], "atoms": ["Pt -1.55 1.16 0.00", "Pt -1.55 -1.62 0.00", "Pt 3.26 1.16 0.00", "Pt 0.85 -3.00 0.00", "Pt -3.95 -0.23 0.00", "Pt -3.95 2.55 0.00", "Pt 3.26 3.93 0.00", "Pt 0.85 5.32 0.00", "Pt 5.66 -0.23 0.00", "Pt 5.66 2.55 0.00", "Pt 0.85 -0.23 0.00", "Pt 0.85 2.55 0.00", "Pt -1.55 3.93 0.00", "Pt 3.26 -1.62 0.00", "Pt -1.55 -4.39 0.00", "Pt -3.95 -3.01 0.00", "Pt 0.05 1.16 -2.33", "Pt 0.06 -1.61 -2.33", "Pt -2.35 -0.23 -2.33", "Pt 2.46 -0.23 -2.33", "Pt -2.35 2.55 -2.33", "Pt 2.46 2.55 -2.33", "Pt 0.06 3.94 -2.33", "Pt -2.35 -3.00 -2.33", "Pt 2.46 -3.00 -2.33", "Pt -4.75 1.16 -2.33", "Pt 4.86 1.16 -2.33", "Pt -2.35 5.32 -2.33", "Pt 2.46 5.33 -2.33", "Pt 0.05 -4.39 -2.33", "Pt -0.75 -0.22 -4.62", "Pt 1.66 1.16 -4.62", "Pt -0.75 2.55 -4.62", "Pt 1.66 -1.61 -4.62", "Pt -3.15 1.16 -4.62", "Pt 1.66 3.94 -4.62"]}, "run_times": ["r²SCAN relaxation in VASP (140 atoms): 4,048 s on 32 vCPUs (AMD EPYC).", "single points of a free atom or molecule in VASP, in several spin states (r²SCAN) (1 atoms): 139 s on 16 vCPUs (AMD EPYC).", "a leg of a r²SCAN trajectory in VASP, 2 runs (141 atoms): 1,964 to 12,134 s each on 32 vCPUs (AMD EPYC, Intel Xeon).", "single points in VASP (r²SCAN, r²SCAN+rVV10, PBEsol, RPBE), 2 runs (140 to 141 atoms): 1,139 to 1,471 s each on 32 vCPUs (AMD EPYC, Intel Xeon).", "single points of a free atom or molecule in VASP, in several spin states (r²SCAN, r²SCAN+rVV10, PBEsol, RPBE) (1 atoms): 111 s on 16 vCPUs (AMD EPYC).", "r²SCAN single point in VASP, with Bader's charges by critic2 (140 atoms): 1,088 s on 32 vCPUs (Intel Xeon)."]}